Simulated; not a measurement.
{"series": "The I2 stacking fault on (0 0 0 1) in wurtzite GaN, by biaxial strain", "what_changes": "the biaxial strain", "about": "These values are gathered from the members' own records, and the series may have further members that aren't given here. A pair of members is compared in the methods that have both. The methods disagree on it if two put it in opposite orders, each by more than any stated margin, and it's otherwise too close to tell if one is within that margin. Signs are counted likewise. A percentage is null where the mean size is within the margin. Agreement between methods doesn't show that they're right.", "quantities": [{"quantity": "the fault's energy, in mJ/m²", "methods_and_checks": [{"for": ["−2% of biaxial strain", "+2% of biaxial strain"], "about": "r²SCAN relaxed a member in the DFT code, with plane waves and PAW, and any other functional is a single point on that structure, scaled to its own volume but for HSE06 and TASK. The strain lies in the fault's plane, and the crystal is free along the normal. Against measured intrinsic, I2 and single Shockley faults in 20 semiconductors, the median error was 10% (6 mJ/m²) in r²SCAN, 11% in HSE06, 18% in PBEsol and 29% in LDA. r²SCAN missed by a factor of 1.7 to 4.6 in ZnO, where it was low, and in GaN, InN, BeO, ZnS and ZnSe, where it was high. Other stackings' energies weren't checked. The effect of strain or of carriers hasn't been checked against measurements."}, {"for": ["none"], "about": "r²SCAN relaxed a member in the DFT code, with plane waves and PAW, and any other functional is a single point on that structure, scaled to its own volume but for HSE06 and TASK. Against measured intrinsic, I2 and single Shockley faults in 20 semiconductors, the median error was 10% (6 mJ/m²) in r²SCAN, 11% in HSE06, 18% in PBEsol and 29% in LDA. r²SCAN missed by a factor of 1.7 to 4.6 in ZnO, where it was low, and in GaN, InN, BeO, ZnS and ZnSe, where it was high. Other stackings' energies weren't checked."}], "members": [{"member": "−2% of biaxial strain", "r2SCAN": 46.6, "HSE06": 61.1, "PBEsol": 39.7, "LDA": 38.4}, {"member": "none", "r2SCAN": 52.3, "HSE06": 70.9, "PBEsol": 43.2, "LDA": 40.3}, {"member": "+2% of biaxial strain", "r2SCAN": 62.4, "HSE06": 85.3, "PBEsol": 51.5, "LDA": 47.6}], "agreement": {"margin": 2.0, "all methods": {"on_each_member's_sign": {"agree": 3, "disagree": 0}, "on_each_pair's_order": {"agree": 2, "disagree": 0, "too_close_to_tell": 1}}, "HSE06 against r2SCAN": {"on_each_member's_sign": {"agree": 3, "disagree": 0}, "on_each_pair's_order": {"agree": 3, "disagree": 0}, "mean_difference": 18.7, "mean_absolute_difference_as_percent_of_the_mean_size": 34.7, "mean_absolute_difference_in_changes_between_members_as_percent_of_their_mean_size": 53.2}, "PBEsol against r2SCAN": {"on_each_member's_sign": {"agree": 3, "disagree": 0}, "on_each_pair's_order": {"agree": 3, "disagree": 0}, "mean_difference": -8.97, "mean_absolute_difference_as_percent_of_the_mean_size": 16.7, "mean_absolute_difference_in_changes_between_members_as_percent_of_their_mean_size": 25.3}, "LDA against r2SCAN": {"on_each_member's_sign": {"agree": 3, "disagree": 0}, "on_each_pair's_order": {"agree": 2, "disagree": 0, "too_close_to_tell": 1}, "mean_difference": -11.7, "mean_absolute_difference_as_percent_of_the_mean_size": 21.7, "mean_absolute_difference_in_changes_between_members_as_percent_of_their_mean_size": 41.8}}}, {"quantity": "the narrowing of the gap in the repeated cell, in eV", "methods_and_checks": [{"for": ["−2% of biaxial strain", "+2% of biaxial strain"], "about": "Repeating the fault confines an edge that it doesn't bind, which lessens a narrowing or makes it negative. A lone fault has no such part. r²SCAN relaxed a member in the DFT code, with plane waves and PAW, and any other functional is a single point on that structure, scaled to its own volume but for HSE06 and TASK. Against 12 measured falls of an exciton's energy at stacking faults, HSE06's narrowing had a median error of 23% (0.03 eV). It was within 15% for six of seven faults in 4H-SiC and 78% too large for the (4,1) fault, and 31 to 52% too small in GaN, ZnO and GaAs. Other boundaries' levels weren't checked. Cells half as long again moved five narrowings by 0.02 eV (14%) on average, and more than doubled 3C-SiC's, which is polar. The effect of strain or of carriers hasn't been checked against measurements."}, {"for": ["none"], "about": "Repeating the fault confines an edge that it doesn't bind, which lessens a narrowing or makes it negative. A lone fault has no such part. r²SCAN relaxed a member in the DFT code, with plane waves and PAW, and any other functional is a single point on that structure, scaled to its own volume but for HSE06 and TASK. Against 12 measured falls of an exciton's energy at stacking faults, HSE06's narrowing had a median error of 23% (0.03 eV). It was within 15% for six of seven faults in 4H-SiC and 78% too large for the (4,1) fault, and 31 to 52% too small in GaN, ZnO and GaAs. Other boundaries' levels weren't checked. Cells half as long again moved five narrowings by 0.02 eV (14%) on average, and more than doubled 3C-SiC's, which is polar."}], "members": [{"member": "−2% of biaxial strain", "HSE06": 0.046, "r2SCAN": 0.042, "TASK": 0.055}, {"member": "none", "HSE06": 0.076, "r2SCAN": 0.069, "TASK": 0.089}, {"member": "+2% of biaxial strain", "HSE06": 0.068, "r2SCAN": 0.06, "TASK": 0.081}], "agreement": {"margin": 0.01, "all methods": {"on_each_member's_sign": {"agree": 3, "disagree": 0}, "on_each_pair's_order": {"agree": 2, "disagree": 0, "too_close_to_tell": 1}}, "r2SCAN against HSE06": {"on_each_member's_sign": {"agree": 3, "disagree": 0}, "on_each_pair's_order": {"agree": 2, "disagree": 0, "too_close_to_tell": 1}, "mean_difference": -0.00633, "mean_absolute_difference_as_percent_of_the_mean_size": 10.0, "mean_absolute_difference_in_changes_between_members_as_percent_of_their_mean_size": 13.3}, "TASK against HSE06": {"on_each_member's_sign": {"agree": 3, "disagree": 0}, "on_each_pair's_order": {"agree": 2, "disagree": 0, "too_close_to_tell": 1}, "mean_difference": 0.0117, "mean_absolute_difference_as_percent_of_the_mean_size": 18.4, "mean_absolute_difference_in_changes_between_members_as_percent_of_their_mean_size": 13.3}}}]}